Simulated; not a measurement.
{"formula": "ScHfRuZn", "space_group": "P4mm", "property": "Bader charges", "method": {"name": "r²SCAN, with Bader's analysis of the density", "program": "our DFT code", "known_error": "In our tests on over 100 crystals, our DFT code's and VASP's mean charges of an element differed by 0.01 e in the median, and by about 0.3 e at most, in perchlorates, where our DFT code's match a calculation with all the electrons."}, "notes": ["A Bader charge is not an oxidation state: in a salt it's usually smaller, and in an alloy it also counts how the atoms share the space.", "Our own script averages the atoms' charges, and gives any maximum of the density on a bond between two like atoms of a non-metal or metalloid to those atoms.", "Electrons between the atoms, as in an electride, count as an atom's unless the density has a maximum there.", "The values leave out spin–orbit coupling."], "structure": {"cell": {"a": 3.255, "c": 6.608}, "sites": [["Sc", "1a", 0, 0, 0], ["Hf", "1a", 0, 0, 0.4776], ["Ru", "1b", 0.5, 0.5, 0.2521], ["Zn", "1b", 0.5, 0.5, 0.7396]], "relaxed_in": "r²SCAN", "starting_structure": "a calculated one from the Alexandria database"}, "values": {"mean_charges_e": {"Sc": 1.51, "Hf": 1.45, "Ru": -1.82, "Zn": -1.14}, "mean_basin_volumes_Å3": {"Sc": 11.1, "Hf": 14.3, "Ru": 23.7, "Zn": 20.9}}, "ground_state": {"method": "r²SCAN", "program": "our DFT code", "energy_above_hull_meV_per_atom": 74, "magnetic_order": "none"}, "run_times": {"this_property": ["Our DFT code, r²SCAN single point with Bader charges (4 atoms, 2,800 k-points): 73 s on 4 vCPUs (Intel Xeon)."]}}